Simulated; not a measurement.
{"formula": "SrNi2(PO4)2", "space_group": "R-3", "property": "electric field gradients and quadrupole couplings", "method": {"name": "r²SCAN+U (U = 2.4 eV on Ni)", "program": "our DFT code", "known_error": "In our tests on 74 crystals, none a known magnet or with a U, 83 quadrupole couplings lay typically 10% from the measured ones, but small ones can be far off, and in four salts with nearly degenerate d orbitals Fe's Mössbauer splittings were mostly 1.6 to 3 times too large."}, "notes": ["The gradients are for atoms at rest. Vzz is the tensor's principal value of largest size. A coupling is the size of eQVzz/h, for the isotope's tabulated quadrupole moment Q (Stone, IAEA, INDC(NDS)-0833, 2021). A site's number counts its element's sites in the structure's order.", "The gradient at Ni is less sure than the known error says. In our repeats of gradients over 0.3 × 10²¹ V/m² that passed our other checks, our DFT code's and VASP's sizes differed by over a quarter at 17 of 48 sites of Ni and 12 of 44 of Ir, against 4% of all others.", "The gradients are those of the magnetic state, whose order, uneven filling of the orbitals or slight distortion can give a site a gradient or an asymmetry that the structure's symmetry forbids. Where it makes a site's atoms differ, the largest is given. An NQR line leaves out the hyperfine field of that order, which would split it.", "The remaining notes are on the crystal's structure and ground state.", "In our tests on oxides of divalent Mn or Ni, the gap in r²SCAN with a U was mostly too narrow, by up to 1.8 eV.", "r²SCAN+U can choose the wrong magnetic order, or give one to a crystal that really has none."], "caution": "The crystal's structure or ground state is in some doubt; see the notes after the results.", "structure": {"cell": {"a": 4.778, "c": 22.12}, "sites": [["Sr", "3a", 0, 0, 0], ["Ni", "6c", 0, 0, 0.1698], ["P", "6c", 0, 0, 0.4219], ["O", "6c", 0, 0, 0.3537], ["O", "18f", 0.0127, 0.3146, 0.5551]], "relaxed_in": "r²SCAN+U (U = 2.4 eV on Ni)", "starting_structure": "a calculated one from the Open Quantum Materials Database"}, "values": {"sites": {"Sr": {"Vzz_1e21_V_per_m2": 4.92, "asymmetry": 0.0, "isotope": "87Sr", "quadrupole_coupling_size_MHz": 36.3, "highest_NQR_line_MHz": 6.04}, "Ni": {"Vzz_1e21_V_per_m2": 0.18, "asymmetry": 0.0, "isotope": "61Ni", "quadrupole_coupling_size_MHz": 0.707, "highest_NQR_line_MHz": 0.353}, "P": {"Vzz_1e21_V_per_m2": -3.15, "asymmetry": 0.0}, "O1": {"Vzz_1e21_V_per_m2": 7.25, "asymmetry": 0.0, "Vzz_axis": "along c (towards a neighbouring P)", "isotope": "17O", "quadrupole_coupling_size_MHz": 4.49, "highest_NQR_line_MHz": 1.35}, "O2": {"Vzz_1e21_V_per_m2": 9.78, "asymmetry": 0.28, "Vzz_axis": "towards a neighbouring P", "isotope": "17O", "quadrupole_coupling_size_MHz": 6.05, "highest_NQR_line_MHz": 1.79}}}, "ground_state": {"method": "r²SCAN+U", "program": "our DFT code", "energy_above_hull_meV_per_atom": 0, "magnetic_order": "antiferromagnetic"}, "notes_on_the_results": {"notes": ["By Löwdin's projections, O1's p orbital along the axis of Vzz holds 1.56 electrons, and the two across it 1.75 each on average; O2's p orbital along the axis of Vzz holds 1.57 electrons, and the two across it 1.80 each on average. These counts move charge from anions to cations, so they compare only between sites with like neighbours, and to about 0.03 electron. In our tests such counts followed large changes of a gradient, but not always those of about 10%.", "The remaining notes are on the crystal's structure and ground state.", "In rougher runs, whose k-points may differ, another magnetic order lies only 0.3 meV per Ni above the one that is given, and has a gap in r²SCAN+U that is about 0.3 eV narrower."]}, "run_times": {"this_property": ["Our DFT code, r²SCAN+U single point with electric field gradients (13 atoms, 256 k-points, spin-polarised): 16 s on 16 vCPUs (AMD EPYC).", "Our DFT code, r²SCAN+U single point (13 atoms, 256 k-points, spin-polarised): 19 s on 16 vCPUs (AMD EPYC).", "Together these used 9.3 vCPU-minutes."]}}